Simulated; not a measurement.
{"formula": "KAgZrTeSe2", "space_group": "P2_1/m", "property": "optical response and colour of a metal", "method": {"name": "r²SCAN+rVV10", "program": "dft", "known_error": "In our tests on 21 metals, its reflectance near 633 nm missed the measured one by 4 percentage points in the median, but by 19 to 28 in copper, TiN and AuAl₂, and in an earlier test by 38 in VN."}, "notes": ["The spectrum is that of independent particles, without local fields or spin–orbit coupling. The free electrons' damping isn't calculated, but taken as 0.1 eV. The transitions between bands are smeared by 0.1 eV, and their lifetimes, which would smooth peaks and dips, are left out.", "A reflectance is a flat surface's at normal incidence, and the colour is that of its mirror reflection in daylight. They and ε are means over polarisations. The film is free-standing and has that mean ε, and the sunlight is AM1.5G. The sphere is far smaller than the wavelength, and a value for a range is a mean over photon energy.", "The remaining notes are on the crystal's structure and ground state.", "r²SCAN+rVV10 puts Cu's and Ag's filled d levels too high, so such a compound's gap is typically 0.6 to 1.1 eV too narrow, and can close."], "structure": {"cell": {"a": 8.471, "b": 4.028, "c": 9.95, "beta": 108.35}, "sites": [["K", "2e", 0.2164, 0.25, 0.2422], ["Ag", "2e", 0.0762, 0.25, 0.6003], ["Zr", "2e", 0.6818, 0.25, 0.1569], ["Te", "2e", 0.7183, 0.25, 0.4525], ["Se", "2e", 0.114, 0.25, 0.8719], ["Se", "2e", 0.5468, 0.25, 0.8668]], "relaxed_in": "r²SCAN+rVV10", "starting_structure": "a calculated one from the Open Quantum Materials Database"}, "values": {"unscreened_plasma_energy_of_free_electrons_eV": null, "polarisation_of_plasmon_and_onset": "none, as they are those of the mean ε", "lowest_plasmon_eV": null, "interband_onset_eV": 1.24, "reflectance_percent": {"450 nm": 34, "550 nm": 36, "633 nm": 32, "650 nm": 31}, "permittivity_at_633_nm": {"ε1": 12, "ε2": 3.3}, "interband_ε2": {"0.5 eV": 0.67, "0.75 eV": 0.38, "1 eV": 0.5, "1.25 eV": 1.0, "1.5 eV": 2.2, "2 eV": 3.8, "3 eV": 8.1, "5 eV": 7.3}, "colour_CIELAB": {"L*": 65, "a*": -1, "b*": 1, "C*": 1}, "sunlight_absorbed_by_an_opaque_piece_percent": 70, "daylight_through_a_10_nm_film_percent": 44, "width_of_hyperbolic_range_eV": 0.0, "absorption_of_a_small_sphere_in_water_um2_per_um3": {"400 to 700 nm": 9.2, "700 to 1350 nm": 1.1}, "mean_interband_ε2_from_800_to_2500_nm": 0.85}, "ground_state": {"method": "r²SCAN+rVV10", "program": "dft", "energy_above_hull_meV_per_atom": 0, "magnetic_order": "none"}, "notes_on_the_results": {"notes": ["In this method it is a semimetal, whose few free carriers depend on how the Fermi level is smeared. Their plasma energy comes out about 0.2 eV (0.2 along b, 0.1 at 39° from a and 0.1 at 21° from c), which is too rough to count as a value, and the plasmon gets none either.", "Up to 8 eV, the mean ε₂ of the transitions between bands has local peaks of 9.0 at 2.8 eV, 9.0 at 4.5 eV and 8.5 at 5.6 eV. It first reaches 1 at 1.24 eV.", "At 633 nm, depending on the polarisation, the reflectance runs from 28 to 35%, a contrast of 7 points.", "Between 0.5 and 5 eV, a small sphere of it in water absorbs with its most prominent peak at 3.24 eV, where its cross-section for each volume is 24 μm² per μm³ and ε is 1.3 + 6.2i for the polarisation that absorbs most. By 5 eV that cross-section has risen further, to 43. The sphere's plasmon needs ε₁ near −3.5 and a small ε₂.", "From 5.73 eV to 6.78 eV, ε₁ is negative for one polarisation and positive for another, and that is the widest of several such stretches. But to count as hyperbolic it has to be larger in size than ε₂ in both, and no such range is 0.05 eV wide. Within that stretch it comes nearest at 5.96 eV, where ε is −1.9 + 8.1i along b and 2.0 + 8.1i at 24° from a."]}, "run_times": {"this_property": ["r²SCAN+rVV10 single point with independent-particle optics (12 atoms, 180 k-points, 90-point k-mesh for the optics, 187 bands, k·p interpolation between the k-points): 47 s on 16 vCPUs (Intel Xeon)."]}}